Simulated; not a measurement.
{"formula": "ZnV3O7", "space_group": "P-1", "property": "lattice thermal conductivity", "of": {"temperature_K": 600}, "method": {"name": "the phonons' Boltzmann equation with three-phonon, four-phonon and isotope scattering but none by spins, and wave-like tunnelling between branches, on forces from r²SCAN+U", "program": "The DFT code, phono3py 4.13 and FourPhonon 1.3, with our own scripts for the force constants", "known_error": "In our tests near 300 K, some in PBEsol, crystals that were too anharmonic for this method or had imaginary modes came out at 0.3 to 4 times the measured value."}, "notes": ["The crystal is taken as perfectly ordered, and any mixing of its elements on one kind of site, as in a solid solution, would usually lower the conductivity, and greatly if their masses differ widely.", "The forces are those of the ferrimagnetic state that was calculated, at 0 K. Heat that the spins carry is left out, and so is their scattering of phonons. That scattering would lower the lattice's part, above all where the spins are disordered. In our test at 300 K, MnF₂, MnO and MnTe, and NiO and Fe₂O₃ with a U, came out at 0.7 to 1.4 times their measured conductivities, but Cr₂O₃ at 3.4 times.", "An element's sites are numbered in the order in which the structure lists them.", "Wavevectors q are in the reciprocal axes of the conventional cell.", "The remaining notes are on the crystal's structure and ground state.", "r²SCAN+U can choose the wrong magnetic order, or give one to a crystal that really has none.", "A U can give moments to a compound with one d electron that really has none, as it does the metal SrVO₃, and VO₂, whose ions really pair."], "caution": "Some of these results are doubtful; see the notes after them.", "values": {"conductivity_W_per_m_K": null}, "structure": {"cell": {"a": 6.516, "b": 6.592, "c": 6.627, "alpha": 71.08, "beta": 71.4, "gamma": 72.09}, "sites": [["Zn", "2i", 0.1457, 0.127, 0.1158], ["V", "2i", 0.1234, 0.2755, 0.5758], ["V", "2i", 0.2791, 0.5852, 0.1289], ["V", "2i", 0.4236, 0.8543, 0.7079], ["O", "2i", 0.011, 0.3271, 0.8739], ["O", "2i", 0.117, 0.9879, 0.6752], ["O", "2i", 0.1685, 0.5805, 0.4439], ["O", "2i", 0.2568, 0.2632, 0.2614], ["O", "2i", 0.3343, 0.877, 0.0004], ["O", "2i", 0.4151, 0.5501, 0.8365], ["O", "2i", 0.4458, 0.1655, 0.5775]], "relaxed_in": "r²SCAN+U (U = 1 eV on V)", "starting_structure": "a guess, made by putting other elements into another crystal's structure, and relaxing or resizing it with learned potentials"}, "ground_state": {"method": "r²SCAN+U", "program": "dft", "energy_above_hull_meV_per_atom": 89, "magnetic_order": "ferrimagnetic"}, "notes_on_the_results": {"notes": ["The conductivity isn't settled, since at 600 K the calculated widths of its phonons are on average 12.1% of their frequencies, and we trust this perturbation theory only up to 8%. The fitted force constants give no imaginary phonon.", "The solution itself came to 1.75 W/(m K), as a mean over directions. That and the figures below may be far off, and count as no values. In our tests, crystals that were too anharmonic mostly came out at 0.4 to 0.9 times their measured conductivities, but CuI at 4 times. The force constants were fitted to the forces in 142 randomly displaced supercells, with Born charges found by perturbation theory with PBEsol+U, on the crystal as relaxed in that, with a U of 2.4 eV on V.", "By direction, the solution came to 1.55 W/(m K) along a, 1.45 along b and 1.50 along c, and its principal values are 0.96, 2.10 and 2.18. The lowest lies 41° from b.", "The heat capacity is 3.37 MJ/(m³ K). In displacements as large as classical thermal motion's, the cubic forces are 23% of the harmonic ones. The strongest bonds set that figure, which says little of a loosely held atom. Over all the modes, most of which carry little heat, the phonons' widths are on average 12.1% of their frequencies. Four-phonon collisions make 17% of the scattering of those that carry the heat.", "Half of the heat is carried by phonons below 52 cm⁻¹, and nine tenths below 277, in a spectrum that reaches 754. Half is carried by free paths of over 5.4 nm, in modes that hold 0.48% of the heat capacity. Half is carried by phonons that are faster than 2.8 km/s, and half by those that live longer than 1.5 ps. These medians follow whichever modes still carry the heat, so more scattering can raise them. Those figures are of the mean over directions. In the worst one, half of the heat is carried by modes that hold 0.10% of the heat capacity, and the carriers' velocities have a median component that way of 2.3 km/s, and their lifetimes a median of 3.9 ps. In the best, those are 0.48%, 2.3 km/s and 1.0 ps.", "By frequency, in steps of 50 cm⁻¹ from zero, the shares of the heat are 41, 34, 6, 5, 4, 2, 2, 2 and 1%, with 5% above 450. By branch, counted from the lowest at each wavevector, the first 6 carry 28, 25, 16, 3, 4 and 1%, and the other 60 together 23%.", "These are the 8 modes with the largest shares of the heat on this mesh of 343 wavevectors, each with its number of equivalent wavevectors, its frequency, speed and lifetime, and their joint share: branch 1 at q = (1/7, 0, 0), ×2, 19 cm⁻¹, 3.1 km/s, 17 ps, 3.9%; branch 2 at q = (0, 1/7, 1/7), ×2, 34 cm⁻¹, 4.0 km/s, 9.6 ps, 3.5%; branch 3 at q = (0, 0, 1/7), ×2, 53 cm⁻¹, 6.4 km/s, 2.8 ps, 2.7%; branch 3 at q = (1/7, 1/7, 0), ×2, 51 cm⁻¹, 6.1 km/s, 3.0 ps, 2.5%; branch 1 at q = (0, 1/7, 0), ×2, 18 cm⁻¹, 2.9 km/s, 12 ps, 2.5%; branch 1 at q = (1/7, 0, 1/7), ×2, 29 cm⁻¹, 3.1 km/s, 11 ps, 2.4%; branch 2 at q = (0, 1/7, 0), ×2, 32 cm⁻¹, 4.4 km/s, 4.7 ps, 2.1%; branch 3 at q = (0, 1/7, 0), ×2, 53 cm⁻¹, 6.6 km/s, 1.8 ps, 1.8%. The modes nearest Γ also stand for the longer waves that the mesh misses, so their shares, and those of the lowest frequencies, depend on the mesh. The four-phonon rates are sampled at random, so the lifetime and share of a mode that is scattered mostly that way can be far off.", "It would be 9% higher without four-phonon scattering, the same with one isotope of each element, and 1% lower by relaxation times, which treat every collision as resisting the flow. Tunnelling between modes gives 58% of it, or 1.0 W/(m K), which is left out of the shares of the heat above. Our own correction for the longest sound waves, which phono3py's mesh samples poorly, gives 7% of the conductivity. In grains of 100 nm, whose walls scatter every phonon, it is 1.67 W/(m K), or 95% as much. That includes 1.0 W/(m K) of tunnelling, which was calculated again with the walls' scattering added to the modes' widths. Of the heat in those grains, tunnelling aside, half is carried below 54 cm⁻¹ and nine tenths below 307, and the lowest three branches carry 66%. With tunnelling, the conductivity within such a grain is 1.45 W/(m K) along a, 1.38 along b and 1.43 along c. Tunnelling isn't calculated again for the mean values without four-phonon scattering and with one isotope of each element, but is held at 1.0 W/(m K).", "By the fitted force constants, the lowest optical mode at Γ is 70 cm⁻¹, with 57% of its kinetic energy on V (38% on V1 and 13% on V3) and 34% on Zn; and the lowest mode of the waves that double the cell, at q = (1/2, 1/2, 1/2), is 28 cm⁻¹, with 51% of its kinetic energy on V (17% on V3 and 17% on V1), 27% on O and 23% on Zn. Under 40 cm⁻¹ the fit can be off by tens of cm⁻¹, and can hide a weak instability. A mode can be low because its atoms are heavy, so these shares needn't show which atom is held most loosely.", "At 600 K its phonons are strongly damped. Heat then also shifts their frequencies, which is left out, and can change the value by a third or more.", "A separate calculation of its harmonic spectrum, by frozen waves, found no imaginary mode at its own wavevectors.", "The remaining notes are on the crystal's structure and ground state.", "The crystal's relaxation began in space group R-3 with 22 atoms in the primitive cell, and didn't keep that symmetry."]}, "run_times": {"this_property": ["Drawing of randomly displaced supercells: 5 s on 4 vCPUs (AMD EPYC).", "r²SCAN+U single point, 146 runs (spin-polarised): from 41 s (66 atoms, 9 k-points) to 6.3 min (110 atoms, 6 k-points) on 16 vCPUs, summing to 4.4 h.", "PBEsol+U single point, 4 runs (22 atoms, spin-polarised): from 14 s (3×3×3 k-mesh, light settings) to 22 s (36 k-points) on 4 vCPUs (AMD EPYC), summing to 72 s.", "PBEsol+U single point (22 atoms, 168 k-points, spin-polarised): 26 s on 16 vCPUs (AMD EPYC).", "PBEsol+U search for the lowest filling of the orbitals, 2 runs (22 atoms, 12 k-points, spin-polarised, light settings): 14 to 65 s each on 4 vCPUs (AMD EPYC).", "PBEsol+U relaxation (22 atoms, 36 k-points, spin-polarised, 9 steps): 26 s on 16 vCPUs (AMD EPYC).", "PBEsol+U single point with band energies, 3 runs (22 atoms, 168 k-points, spin-polarised): from 23 s (bands at 15 k-points) to 33 s (bands at 157 k-points) on 16 vCPUs (AMD EPYC), summing to 85 s.", "PBEsol+U DFPT permittivity and Born charges with their ground state (22 atoms, 96 k-points, further k-points of its own for the field's response, spin-polarised): 2.8 min on 16 vCPUs (AMD EPYC).", "phono3py and FourPhonon, phonon Boltzmann transport with three-phonon scattering and randomly sampled four-phonon processes, after a fit of force constants to given forces (22 atoms, 343 three-phonon q-points): 18 min on 16 vCPUs (AMD EPYC).", "Together these used 78 vCPU-hours."]}}